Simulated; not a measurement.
{"material": "amorphous B₀.₆Ta₀.₄O₁.₉ on GaN", "family": "amorphous insulators on GaN and silicon carbide", "design": {"channel": "GaN", "host": "B", "guest": "Ta", "share": 0.4, "nitrogen": 0}, "what": "one periodic stack of amorphous B₀.₆Ta₀.₄O₁.₉ and GaN(0001), with two interfaces", "formula": "Ga120Ta16B24H18N120O85", "method": "Quenched from the melt with the learned potential PET-MAD, and partly relaxed in r²SCAN with the channel's inner planes held. The barriers use this stack's line-up, HSE06 edges for the channel, and dielectric-dependent PBE0 edges for the vibrating glass. The channel is two mirrored halves, whose backs are capped with hydrogen and face each other across a gap.", "check_against_measurements": {"summary": "Barriers for holes were compared with 18 photoemission values from three groups, mostly of simple oxides on GaN. A change of insulator within one group's values was 0.63 eV off, against 1.03 eV for predicting no change, but among the metal oxides alone it was hardly better than predicting no change. Barriers for electrons failed the same check (1.6 eV off, no better than no change), and oxynitrides, the interface's own dipole and the other properties are unchecked.", "properties": {"barrier for holes": {"bar": "missed, with an error in a change of 0.63 eV, where 0.5 was allowed and predicting no change gives 1.03", "least_change_taken_as_resolved": "0.65 eV"}}, "failed": {"barrier for electrons": "an error in a change of 1.63 eV, against a bar of 0.50 and 1.60 for predicting no change"}}, "known_limit": "Against 12 measured cases on GaN and SiC, ten of this method's conduction edges were within about 0.8 eV, as often high as low. MgO's was about 3 eV too low, and that of an oxide of Al and Ti 1.5 eV too high. So a change in the barrier for electrons between insulators was no better than predicting none.", "caveats": ["By our own rule, a cell is partly crystallised if its cations' strongest Bragg peak is over half a perfect crystal's. Glassy ones have 0.15 to 0.4 of it, and some lie between.", "The hybrid's gaps of these glasses can miss those of real films by about 2 eV either way. Silica's is 9.9 eV against a measured 8.9 (Afanas'ev and Stesmans, 2000), and MgO's barriers on GaN are 2.3 eV for holes and 0.1 for electrons, against a measured 1.2 and 2.8 (Supardan and colleagues, 2019)."], "quench_ps": 13.8, "partly_crystallised": false, "strongest_bragg_peak_of_the_cations": 0.198, "barriers_ev": {"electrons": 1.719, "holes": 1.901}, "r2scan_gap_at_one_k_point_ev": 2.263, "largest_force_left_ev_angstrom": 0.104, "structure_from_learned_potential": {"lattice_angstrom": [[9.567, 5.524, 0.0], [-9.567, 5.524, 0.0], [0.0, 0.0, 48.027]], "sites_fractional": [["Ga", 0.9991, 0.5023, 0.5812], ["Ga", 0.1596, 0.8314, 0.5858], ["Ga", 0.0043, 0.0001, 0.5822], ["Ga", 0.1669, 0.3327, 0.5835], ["Ga", 0.3286, 0.67, 0.5832], ["Ga", 0.3379, 0.1622, 0.5834], ["Ga", 0.496, 0.5041, 0.5835], ["Ga", 0.6688, 0.8355, 0.5833], ["Ga", 0.5008, 0.9996, 0.5863], ["Ga", 0.6657, 0.3312, 0.5828], ["Ga", 0.8276, 0.6608, 0.5843], ["Ga", 0.8362, 0.1679, 0.5847], ["N", 0.1625, 0.6698, 0.5695], ["N", 0.3304, 0.9907, 0.5709], ["N", 0.1737, 0.1697, 0.5704], ["N", 0.3281, 0.5021, 0.5703], ["N", 0.5006, 0.8341, 0.5713], ["N", 0.5, 0.3372, 0.5711], ["N", 0.6652, 0.6674, 0.571], ["N", 0.8375, 0.0027, 0.5706], ["N", 0.667, 0.1638, 0.571], ["N", 0.8297, 0.4975, 0.5695], ["N", 0.9934, 0.8268, 0.5705], ["N", 0.0004, 0.3335, 0.571], ["Ga", 0.1664, 0.6681, 0.5297], ["Ga", 0.3328, 0.9976, 0.5305], ["Ga", 0.1682, 0.1674, 0.5299], ["Ga", 0.3324, 0.5005, 0.5299], ["Ga", 0.5, 0.834, 0.5305], ["Ga", 0.5, 0.334, 0.5302], ["Ga", 0.6669, 0.6669, 0.5302], ["Ga", 0.834, 0.0006, 0.5301], ["Ga", 0.6665, 0.1656, 0.5304], ["Ga", 0.8327, 0.5, 0.5295], ["Ga", 0.9995, 0.8317, 0.5302], ["Ga", 0.9999, 0.3329, 0.53], ["N", 0.0, 0.5, 0.5168], ["N", 0.1667, 0.8333, 0.5168], ["N", 0.0, 0.0, 0.5168], ["N", 0.1667, 0.3333, 0.5168], ["N", 0.3333, 0.6667, 0.5168], ["N", 0.3333, 0.1667, 0.5168], ["N", 0.5, 0.5, 0.5168], ["N", 0.6667, 0.8333, 0.5168], ["N", 0.5, 0.0, 0.5168], ["N", 0.6667, 0.3333, 0.5168], ["N", 0.8333, 0.6667, 0.5168], ["N", 0.8333, 0.1667, 0.5168], ["Ga", 0.0, 0.5, 0.476], ["Ga", 0.1667, 0.8333, 0.476], ["Ga", 0.0, 0.0, 0.476], ["Ga", 0.1667, 0.3333, 0.476], ["Ga", 0.3333, 0.6667, 0.476], ["Ga", 0.3333, 0.1667, 0.476], ["Ga", 0.5, 0.5, 0.476], ["Ga", 0.6667, 0.8333, 0.476], ["Ga", 0.5, 0.0, 0.476], ["Ga", 0.6667, 0.3333, 0.476], ["Ga", 0.8333, 0.6667, 0.476], ["Ga", 0.8333, 0.1667, 0.476], ["N", 0.1667, 0.6667, 0.4627], ["N", 0.3333, 1.0, 0.4627], ["N", 0.1667, 0.1667, 0.4627], ["N", 0.3333, 0.5, 0.4627], ["N", 0.5, 0.8333, 0.4627], ["N", 0.5, 0.3333, 0.4627], ["N", 0.6667, 0.6667, 0.4627], ["N", 0.8333, 1.0, 0.4627], ["N", 0.6667, 0.1667, 0.4627], ["N", 0.8333, 0.5, 0.4627], ["N", 0.0, 0.8333, 0.4627], ["N", 1.0, 0.3333, 0.4627], ["Ga", 0.1667, 0.6667, 0.422], ["Ga", 0.3333, 1.0, 0.422], ["Ga", 0.1667, 0.1667, 0.422], ["Ga", 0.3333, 0.5, 0.422], ["Ga", 0.5, 0.8333, 0.422], ["Ga", 0.5, 0.3333, 0.422], ["Ga", 0.6667, 0.6667, 0.422], ["Ga", 0.8333, 1.0, 0.422], ["Ga", 0.6667, 0.1667, 0.422], ["Ga", 0.8333, 0.5, 0.422], ["Ga", 0.0, 0.8333, 0.422], ["Ga", 1.0, 0.3333, 0.422], ["N", 0.0, 0.5, 0.4086], ["N", 0.1667, 0.8333, 0.4086], ["N", 0.0, 0.0, 0.4086], ["N", 0.1667, 0.3333, 0.4086], ["N", 0.3333, 0.6667, 0.4086], ["N", 0.3333, 0.1667, 0.4086], ["N", 0.5, 0.5, 0.4086], ["N", 0.6667, 0.8333, 0.4086], ["N", 0.5, 0.0, 0.4086], ["N", 0.6667, 0.3333, 0.4086], ["N", 0.8333, 0.6667, 0.4086], ["N", 0.8333, 0.1667, 0.4086], ["Ga", 0.0, 0.5, 0.3679], ["Ga", 0.1667, 0.8333, 0.3679], ["Ga", 0.0, 0.0, 0.3679], ["Ga", 0.1667, 0.3333, 0.3679], ["Ga", 0.3333, 0.6667, 0.3679], ["Ga", 0.3333, 0.1667, 0.3679], ["Ga", 0.5, 0.5, 0.3679], ["Ga", 0.6667, 0.8333, 0.3679], ["Ga", 0.5, 0.0, 0.3679], ["Ga", 0.6667, 0.3333, 0.3679], ["Ga", 0.8333, 0.6667, 0.3679], ["Ga", 0.8333, 0.1667, 0.3679], ["N", 0.1667, 0.6667, 0.3546], ["N", 0.3333, 1.0, 0.3546], ["N", 0.1667, 0.1667, 0.3546], ["N", 0.3333, 0.5, 0.3546], ["N", 0.5, 0.8333, 0.3546], ["N", 0.5, 0.3333, 0.3546], ["N", 0.6667, 0.6667, 0.3546], ["N", 0.8333, 1.0, 0.3546], ["N", 0.6667, 0.1667, 0.3546], ["N", 0.8333, 0.5, 0.3546], ["N", 0.0, 0.8333, 0.3546], ["N", 1.0, 0.3333, 0.3546], ["H", 0.3333, 1.0, 0.3333], ["H", 0.1667, 0.1667, 0.3333], ["H", 0.3333, 0.5, 0.3333], ["H", 0.5, 0.8333, 0.3333], ["H", 0.6667, 0.6667, 0.3333], ["H", 0.6667, 0.1667, 0.3333], ["H", 0.8333, 0.5, 0.3333], ["H", 0.0, 0.8333, 0.3333], ["H", 1.0, 0.3333, 0.3333], ["Ga", 0.0018, 0.5022, 0.0001], ["Ga", 0.1673, 0.8345, 0.0017], ["Ga", 0.998, 0.002, 0.9994], ["Ga", 0.1632, 0.3303, 0.9996], ["Ga", 0.3349, 0.6661, 0.9999], ["Ga", 0.3312, 0.1658, 0.998], ["Ga", 0.5023, 0.4985, 0.0005], ["Ga", 0.667, 0.8313, 0.0004], ["Ga", 0.5028, 0.0007, 0.0006], ["Ga", 0.6707, 0.3332, 0.0019], ["Ga", 0.836, 0.6656, 0.9971], ["Ga", 0.8305, 0.1634, 0.0026], ["N", 0.1699, 0.6675, 0.0139], ["N", 0.3354, 0.0019, 0.0127], ["N", 0.1655, 0.1665, 0.0131], ["N", 0.334, 0.4976, 0.0127], ["N", 0.4998, 0.8314, 0.0131], ["N", 0.499, 0.3294, 0.0131], ["N", 0.6705, 0.6659, 0.0126], ["N", 0.8314, 0.9986, 0.0154], ["N", 0.6669, 0.1665, 0.0149], ["N", 0.8373, 0.5038, 0.0138], ["N", 0.9973, 0.8341, 0.0126], ["N", 0.997, 0.3329, 0.0132], ["Ga", 0.1673, 0.6666, 0.0542], ["Ga", 0.3339, 0.0011, 0.0536], ["Ga", 0.1664, 0.1664, 0.0535], ["Ga", 0.3335, 0.4996, 0.0536], ["Ga", 0.5002, 0.833, 0.0538], ["Ga", 0.4992, 0.3322, 0.0538], ["Ga", 0.6682, 0.6668, 0.0535], ["Ga", 0.8334, 0.9996, 0.0548], ["Ga", 0.6668, 0.1667, 0.0548], ["Ga", 0.8345, 0.5016, 0.054], ["Ga", 0.9984, 0.8332, 0.0534], ["Ga", 0.9998, 0.3336, 0.054], ["N", 0.0, 0.5, 0.0674], ["N", 0.1667, 0.8333, 0.0674], ["N", 0.0, 0.0, 0.0674], ["N", 0.1667, 0.3333, 0.0674], ["N", 0.3333, 0.6667, 0.0674], ["N", 0.3333, 0.1667, 0.0674], ["N", 0.5, 0.5, 0.0674], ["N", 0.6667, 0.8333, 0.0674], ["N", 0.5, 0.0, 0.0674], ["N", 0.6667, 0.3333, 0.0674], ["N", 0.8333, 0.6667, 0.0674], ["N", 0.8333, 0.1667, 0.0674], ["Ga", 0.0, 0.5, 0.1082], ["Ga", 0.1667, 0.8333, 0.1082], ["Ga", 0.0, 0.0, 0.1082], ["Ga", 0.1667, 0.3333, 0.1082], ["Ga", 0.3333, 0.6667, 0.1082], ["Ga", 0.3333, 0.1667, 0.1082], ["Ga", 0.5, 0.5, 0.1082], ["Ga", 0.6667, 0.8333, 0.1082], ["Ga", 0.5, 0.0, 0.1082], ["Ga", 0.6667, 0.3333, 0.1082], ["Ga", 0.8333, 0.6667, 0.1082], ["Ga", 0.8333, 0.1667, 0.1082], ["N", 0.1667, 0.6667, 0.1215], ["N", 0.3333, 1.0, 0.1215], ["N", 0.1667, 0.1667, 0.1215], ["N", 0.3333, 0.5, 0.1215], ["N", 0.5, 0.8333, 0.1215], ["N", 0.5, 0.3333, 0.1215], ["N", 0.6667, 0.6667, 0.1215], ["N", 0.8333, 1.0, 0.1215], ["N", 0.6667, 0.1667, 0.1215], ["N", 0.8333, 0.5, 0.1215], ["N", 0.0, 0.8333, 0.1215], ["N", 1.0, 0.3333, 0.1215], ["Ga", 0.1667, 0.6667, 0.1622], ["Ga", 0.3333, 1.0, 0.1622], ["Ga", 0.1667, 0.1667, 0.1622], ["Ga", 0.3333, 0.5, 0.1622], ["Ga", 0.5, 0.8333, 0.1622], ["Ga", 0.5, 0.3333, 0.1622], ["Ga", 0.6667, 0.6667, 0.1622], ["Ga", 0.8333, 1.0, 0.1622], ["Ga", 0.6667, 0.1667, 0.1622], ["Ga", 0.8333, 0.5, 0.1622], ["Ga", 0.0, 0.8333, 0.1622], ["Ga", 1.0, 0.3333, 0.1622], ["N", 0.0, 0.5, 0.1756], ["N", 0.1667, 0.8333, 0.1756], ["N", 0.0, 0.0, 0.1756], ["N", 0.1667, 0.3333, 0.1756], ["N", 0.3333, 0.6667, 0.1756], ["N", 0.3333, 0.1667, 0.1756], ["N", 0.5, 0.5, 0.1756], ["N", 0.6667, 0.8333, 0.1756], ["N", 0.5, 0.0, 0.1756], ["N", 0.6667, 0.3333, 0.1756], ["N", 0.8333, 0.6667, 0.1756], ["N", 0.8333, 0.1667, 0.1756], ["Ga", 0.0, 0.5, 0.2163], ["Ga", 0.1667, 0.8333, 0.2163], ["Ga", 0.0, 0.0, 0.2163], ["Ga", 0.1667, 0.3333, 0.2163], ["Ga", 0.3333, 0.6667, 0.2163], ["Ga", 0.3333, 0.1667, 0.2163], ["Ga", 0.5, 0.5, 0.2163], ["Ga", 0.6667, 0.8333, 0.2163], ["Ga", 0.5, 0.0, 0.2163], ["Ga", 0.6667, 0.3333, 0.2163], ["Ga", 0.8333, 0.6667, 0.2163], ["Ga", 0.8333, 0.1667, 0.2163], ["N", 0.1667, 0.6667, 0.2296], ["N", 0.3333, 1.0, 0.2296], ["N", 0.1667, 0.1667, 0.2296], ["N", 0.3333, 0.5, 0.2296], ["N", 0.5, 0.8333, 0.2296], ["N", 0.5, 0.3333, 0.2296], ["N", 0.6667, 0.6667, 0.2296], ["N", 0.8333, 1.0, 0.2296], ["N", 0.6667, 0.1667, 0.2296], ["N", 0.8333, 0.5, 0.2296], ["N", 0.0, 0.8333, 0.2296], ["N", 1.0, 0.3333, 0.2296], ["H", 0.3333, 1.0, 0.2509], ["H", 0.1667, 0.1667, 0.2509], ["H", 0.3333, 0.5, 0.2509], ["H", 0.5, 0.8333, 0.2509], ["H", 0.6667, 0.6667, 0.2509], ["H", 0.6667, 0.1667, 0.2509], ["H", 0.8333, 0.5, 0.2509], ["H", 0.0, 0.8333, 0.2509], ["H", 1.0, 0.3333, 0.2509], ["B", 0.6594, 0.084, 0.9508], ["B", 0.2915, 0.3482, 0.9002], ["O", 0.3462, 0.6738, 0.8223], ["O", 0.9857, 0.6215, 0.6665], ["O", 0.9191, 0.9047, 0.8004], ["O", 0.6981, 0.3674, 0.6718], ["O", 0.7214, 0.2742, 0.8487], ["O", 0.807, 0.2899, 0.7069], ["O", 0.7049, 0.3486, 0.9645], ["O", 0.9694, 0.5457, 0.8637], ["B", 0.562, 0.478, 0.7595], ["Ta", 0.6348, 0.4385, 0.9415], ["O", 0.2929, 0.7368, 0.8661], ["O", 0.8176, 0.2001, 0.8845], ["O", 0.3858, 0.4935, 0.6824], ["O", 0.8913, 0.3442, 0.6598], ["O", 0.1703, 0.8316, 0.9116], ["O", 0.1445, 0.824, 0.9641], ["O", 0.8004, 0.6153, 0.6223], ["Ta", 0.1251, 0.7204, 0.8801], ["O", 0.8633, 0.1654, 0.6237], ["B", 0.1285, 0.8121, 0.7764], ["O", 0.8442, 0.1283, 0.7767], ["O", 0.242, 0.8968, 0.7613], ["O", 0.4383, 0.7445, 0.7139], ["O", 0.4506, 0.315, 0.6541], ["Ta", 0.0193, 0.2755, 0.6533], ["O", 0.3961, 0.0517, 0.6733], ["O", 0.4774, 0.2734, 0.9296], ["Ta", 0.0418, 0.2572, 0.7695], ["B", 0.8203, 0.9895, 0.9614], ["O", 0.9027, 0.0557, 0.6632], ["O", 0.1631, 0.3185, 0.6228], ["O", 0.1363, 0.7924, 0.8044], ["O", 0.6722, 0.5298, 0.9064], ["O", 0.1181, 0.8376, 0.8519], ["B", 0.4256, 0.2472, 0.7357], ["O", 0.1497, 0.0054, 0.818], ["O", 0.2676, 0.9077, 0.7126], ["O", 0.931, 0.6706, 0.9018], ["Ta", 0.0324, 0.688, 0.9395], ["O", 0.0772, 0.148, 0.7959], ["O", 0.9702, 0.34, 0.7432], ["O", 0.5571, 0.023, 0.6247], ["O", 0.997, 0.5265, 0.6194], ["Ta", 0.7121, 0.0422, 0.8047], ["O", 0.9549, 0.0244, 0.9633], ["O", 0.0275, 0.3035, 0.6978], ["B", 0.3167, 0.9254, 0.6859], ["O", 0.129, 0.224, 0.7402], ["O", 0.7059, 0.8614, 0.9627], ["O", 0.6855, 0.8675, 0.6212], ["B", 0.9322, 0.3135, 0.7161], ["O", 0.9956, 0.7434, 0.7646], ["O", 0.258, 0.2328, 0.9159], ["O", 0.2871, 0.1617, 0.9614], ["O", 0.0368, 0.5358, 0.9617], ["Ta", 0.5255, 0.1898, 0.6476], ["B", 0.8034, 0.8606, 0.7202], ["B", 0.7518, 0.2263, 0.9061], ["O", 0.5921, 0.8726, 0.676], ["O", 0.5369, 0.025, 0.9633], ["B", 0.5642, 0.7988, 0.7007], ["O", 0.6669, 0.7815, 0.7123], ["O", 0.0551, 0.0056, 0.6181], ["O", 0.6707, 0.1464, 0.6677], ["B", 0.0483, 0.0204, 0.8053], ["O", 0.7006, 0.5184, 0.851], ["O", 0.3795, 0.455, 0.8266], ["Ta", 0.8382, 0.4975, 0.6438], ["O", 0.6093, 0.1399, 0.808], ["O", 0.9111, 0.9272, 0.7018], ["O", 0.2781, 0.8042, 0.6714], ["O", 0.1079, 0.583, 0.9141], ["O", 0.6745, 0.1208, 0.9234], ["O", 0.458, 0.5219, 0.6203], ["B", 0.7048, 0.5058, 0.8229], ["B", 0.3374, 0.2183, 0.9364], ["O", 0.2732, 0.4523, 0.9118], ["Ta", 0.8341, 0.7454, 0.7756], ["B", 0.7676, 0.2839, 0.679], ["B", 0.6589, 0.2629, 0.8226], ["O", 0.6856, 0.3251, 0.621], ["O", 0.0181, 0.9084, 0.662], ["B", 0.3709, 0.4676, 0.8548], ["O", 0.3877, 0.6803, 0.7629], ["O", 0.3333, 0.6519, 0.961], ["B", 0.2968, 0.9743, 0.7375], ["O", 0.1388, 0.3555, 0.9625], ["O", 0.5354, 0.3512, 0.7494], ["Ta", 0.7987, 0.5065, 0.8821], ["O", 0.6884, 0.5935, 0.7547], ["O", 0.3892, 0.592, 0.865], ["O", 0.1689, 0.4285, 0.7874], ["O", 0.7904, 0.1074, 0.9631], ["Ta", 0.6932, 0.9968, 0.6463], ["O", 0.4618, 0.4884, 0.7743], ["O", 0.5402, 0.5016, 0.963], ["O", 0.6207, 0.86, 0.8005], ["Ta", 0.3575, 0.5549, 0.7948], ["B", 0.9454, 0.9635, 0.6749], ["Ta", 0.1625, 0.6566, 0.6477], ["B", 0.3734, 0.6506, 0.7354], ["Ta", 0.1952, 0.5108, 0.9403], ["O", 0.1762, 0.2531, 0.6709], ["B", 0.3461, 0.6704, 0.8509], ["O", 0.3365, 0.3591, 0.873], ["O", 0.8514, 0.6374, 0.9576], ["O", 0.7567, 0.6205, 0.8068], ["Ta", 0.3495, 0.4033, 0.6488], ["O", 0.4046, 0.1384, 0.617], ["O", 0.8358, 0.8699, 0.7475], ["B", 0.7816, 0.1951, 0.8577], ["O", 0.8, 0.1086, 0.84], ["O", 0.2791, 0.5124, 0.7282], ["O", 0.1597, 0.4887, 0.6572], ["O", 0.3567, 0.2817, 0.716], ["B", 0.1349, 0.8777, 0.8251], ["O", 0.6587, 0.3747, 0.8113], ["O", 0.2929, 0.7039, 0.6188], ["O", 0.1204, 0.8295, 0.6254], ["B", 0.0643, 0.9131, 0.6348], ["O", 0.3884, 0.1127, 0.7411], ["O", 0.7584, 0.3533, 0.9077], ["Ta", 0.2335, 0.3481, 0.7085]]}, "structure_after_r2scan": {"lattice_angstrom": [[9.567, 5.524, 0.0], [-9.567, 5.524, 0.0], [0.0, 0.0, 48.027]], "sites_fractional": [["Ga", 0.9977, 0.5019, 0.5815], ["Ga", 0.1591, 0.8313, 0.5859], ["Ga", 0.0047, 0.0002, 0.5826], ["Ga", 0.1671, 0.3331, 0.5838], ["Ga", 0.3278, 0.6701, 0.5837], ["Ga", 0.3374, 0.1616, 0.5838], ["Ga", 0.4961, 0.5025, 0.5833], ["Ga", 0.6683, 0.8352, 0.5833], ["Ga", 0.5006, 0.9996, 0.5866], ["Ga", 0.6648, 0.3302, 0.583], ["Ga", 0.8266, 0.6601, 0.5845], ["Ga", 0.8363, 0.1679, 0.5847], ["N", 0.1616, 0.6694, 0.5698], ["N", 0.3302, 0.9906, 0.5712], ["N", 0.1735, 0.1699, 0.5706], ["N", 0.3286, 0.5028, 0.5706], ["N", 0.4999, 0.834, 0.5715], ["N", 0.4997, 0.3356, 0.5709], ["N", 0.6647, 0.6671, 0.571], ["N", 0.8379, 0.0028, 0.5708], ["N", 0.6671, 0.1634, 0.5711], ["N", 0.8288, 0.497, 0.5696], ["N", 0.9931, 0.8266, 0.5707], ["N", 0.0007, 0.334, 0.5711], ["Ga", 0.1663, 0.6681, 0.5298], ["Ga", 0.3328, 0.9976, 0.5306], ["Ga", 0.1683, 0.1676, 0.5301], ["Ga", 0.3324, 0.5006, 0.5301], ["Ga", 0.4998, 0.834, 0.5306], ["Ga", 0.4999, 0.3337, 0.5302], ["Ga", 0.6669, 0.6669, 0.5302], ["Ga", 0.8342, 0.0007, 0.5302], ["Ga", 0.6665, 0.1656, 0.5304], ["Ga", 0.8325, 0.4999, 0.5296], ["Ga", 0.9994, 0.8316, 0.5303], ["Ga", 1.0, 0.3331, 0.5301], ["N", 0.0, 0.5, 0.5168], ["N", 0.1667, 0.8333, 0.5168], ["N", 0.0, 0.0, 0.5168], ["N", 0.1667, 0.3333, 0.5168], ["N", 0.3333, 0.6667, 0.5168], ["N", 0.3333, 0.1667, 0.5168], ["N", 0.5, 0.5, 0.5168], ["N", 0.6667, 0.8333, 0.5168], ["N", 0.5, 0.0, 0.5168], ["N", 0.6667, 0.3333, 0.5168], ["N", 0.8333, 0.6667, 0.5168], ["N", 0.8333, 0.1667, 0.5168], ["Ga", 0.0, 0.5, 0.476], ["Ga", 0.1667, 0.8333, 0.476], ["Ga", 0.0, 0.0, 0.476], ["Ga", 0.1667, 0.3333, 0.476], ["Ga", 0.3333, 0.6667, 0.476], ["Ga", 0.3333, 0.1667, 0.476], ["Ga", 0.5, 0.5, 0.476], ["Ga", 0.6667, 0.8333, 0.476], ["Ga", 0.5, 0.0, 0.476], ["Ga", 0.6667, 0.3333, 0.476], ["Ga", 0.8333, 0.6667, 0.476], ["Ga", 0.8333, 0.1667, 0.476], ["N", 0.1667, 0.6667, 0.4627], ["N", 0.3333, 1.0, 0.4627], ["N", 0.1667, 0.1667, 0.4627], ["N", 0.3333, 0.5, 0.4627], ["N", 0.5, 0.8333, 0.4627], ["N", 0.5, 0.3333, 0.4627], ["N", 0.6667, 0.6667, 0.4627], ["N", 0.8333, 1.0, 0.4627], ["N", 0.6667, 0.1667, 0.4627], ["N", 0.8333, 0.5, 0.4627], ["N", 0.0, 0.8333, 0.4627], ["N", 1.0, 0.3333, 0.4627], ["Ga", 0.1667, 0.6667, 0.422], ["Ga", 0.3333, 1.0, 0.422], ["Ga", 0.1667, 0.1667, 0.422], ["Ga", 0.3333, 0.5, 0.422], ["Ga", 0.5, 0.8333, 0.422], ["Ga", 0.5, 0.3333, 0.422], ["Ga", 0.6667, 0.6667, 0.422], ["Ga", 0.8333, 1.0, 0.422], ["Ga", 0.6667, 0.1667, 0.422], ["Ga", 0.8333, 0.5, 0.422], ["Ga", 0.0, 0.8333, 0.422], ["Ga", 1.0, 0.3333, 0.422], ["N", 0.0, 0.5, 0.4086], ["N", 0.1667, 0.8333, 0.4086], ["N", 0.0, 0.0, 0.4086], ["N", 0.1667, 0.3333, 0.4086], ["N", 0.3333, 0.6667, 0.4086], ["N", 0.3333, 0.1667, 0.4086], ["N", 0.5, 0.5, 0.4086], ["N", 0.6667, 0.8333, 0.4086], ["N", 0.5, 0.0, 0.4086], ["N", 0.6667, 0.3333, 0.4086], ["N", 0.8333, 0.6667, 0.4086], ["N", 0.8333, 0.1667, 0.4086], ["Ga", 0.0, 0.5, 0.3679], ["Ga", 0.1667, 0.8333, 0.3679], ["Ga", 0.0, 0.0, 0.3679], ["Ga", 0.1667, 0.3333, 0.3679], ["Ga", 0.3333, 0.6667, 0.3679], ["Ga", 0.3333, 0.1667, 0.3679], ["Ga", 0.5, 0.5, 0.3679], ["Ga", 0.6667, 0.8333, 0.3679], ["Ga", 0.5, 0.0, 0.3679], ["Ga", 0.6667, 0.3333, 0.3679], ["Ga", 0.8333, 0.6667, 0.3679], ["Ga", 0.8333, 0.1667, 0.3679], ["N", 0.1667, 0.6667, 0.3546], ["N", 0.3333, 1.0, 0.3546], ["N", 0.1667, 0.1667, 0.3546], ["N", 0.3333, 0.5, 0.3546], ["N", 0.5, 0.8333, 0.3546], ["N", 0.5, 0.3333, 0.3546], ["N", 0.6667, 0.6667, 0.3546], ["N", 0.8333, 1.0, 0.3546], ["N", 0.6667, 0.1667, 0.3546], ["N", 0.8333, 0.5, 0.3546], ["N", 0.0, 0.8333, 0.3546], ["N", 1.0, 0.3333, 0.3546], ["H", 0.3333, 1.0, 0.3333], ["H", 0.1667, 0.1667, 0.3333], ["H", 0.3333, 0.5, 0.3333], ["H", 0.5, 0.8333, 0.3333], ["H", 0.6667, 0.6667, 0.3333], ["H", 0.6667, 0.1667, 0.3333], ["H", 0.8333, 0.5, 0.3333], ["H", 0.0, 0.8333, 0.3333], ["H", 1.0, 0.3333, 0.3333], ["Ga", 0.0033, 0.503, 0.9997], ["Ga", 0.1681, 0.8351, 0.0021], ["Ga", 0.9992, 0.0041, 0.9995], ["Ga", 0.1643, 0.3317, 0.9998], ["Ga", 0.3365, 0.6671, 0.0006], ["Ga", 0.3305, 0.1666, 0.998], ["Ga", 0.5039, 0.501, 0.0005], ["Ga", 0.6682, 0.8321, 0.0005], ["Ga", 0.5033, 0.0017, 0.0007], ["Ga", 0.6721, 0.3343, 0.0017], ["Ga", 0.8379, 0.6673, 0.9972], ["Ga", 0.8309, 0.1642, 0.0023], ["N", 0.1706, 0.6678, 0.014], ["N", 0.3361, 0.0034, 0.0127], ["N", 0.166, 0.1677, 0.0133], ["N", 0.3353, 0.4984, 0.013], ["N", 0.5016, 0.8331, 0.0133], ["N", 0.5002, 0.3309, 0.0127], ["N", 0.6722, 0.6674, 0.0129], ["N", 0.8322, 0.0002, 0.0154], ["N", 0.6682, 0.1681, 0.0148], ["N", 0.8389, 0.5049, 0.0135], ["N", 0.9983, 0.8357, 0.0126], ["N", 0.9975, 0.3337, 0.0131], ["Ga", 0.1672, 0.6665, 0.0543], ["Ga", 0.3341, 0.0014, 0.0537], ["Ga", 0.1663, 0.1666, 0.0537], ["Ga", 0.3336, 0.4995, 0.0538], ["Ga", 0.5005, 0.8333, 0.054], ["Ga", 0.4993, 0.3324, 0.0536], ["Ga", 0.6684, 0.6671, 0.0536], ["Ga", 0.8334, 0.9999, 0.0548], ["Ga", 0.667, 0.1669, 0.0548], ["Ga", 0.8347, 0.5017, 0.0539], ["Ga", 0.9983, 0.8334, 0.0535], ["Ga", 0.9996, 0.3336, 0.0539], ["N", 0.0, 0.5, 0.0674], ["N", 0.1667, 0.8333, 0.0674], ["N", 0.0, 0.0, 0.0674], ["N", 0.1667, 0.3333, 0.0674], ["N", 0.3333, 0.6667, 0.0674], ["N", 0.3333, 0.1667, 0.0674], ["N", 0.5, 0.5, 0.0674], ["N", 0.6667, 0.8333, 0.0674], ["N", 0.5, 0.0, 0.0674], ["N", 0.6667, 0.3333, 0.0674], ["N", 0.8333, 0.6667, 0.0674], ["N", 0.8333, 0.1667, 0.0674], ["Ga", 0.0, 0.5, 0.1082], ["Ga", 0.1667, 0.8333, 0.1082], ["Ga", 0.0, 0.0, 0.1082], ["Ga", 0.1667, 0.3333, 0.1082], ["Ga", 0.3333, 0.6667, 0.1082], ["Ga", 0.3333, 0.1667, 0.1082], ["Ga", 0.5, 0.5, 0.1082], ["Ga", 0.6667, 0.8333, 0.1082], ["Ga", 0.5, 0.0, 0.1082], ["Ga", 0.6667, 0.3333, 0.1082], ["Ga", 0.8333, 0.6667, 0.1082], ["Ga", 0.8333, 0.1667, 0.1082], ["N", 0.1667, 0.6667, 0.1215], ["N", 0.3333, 1.0, 0.1215], ["N", 0.1667, 0.1667, 0.1215], ["N", 0.3333, 0.5, 0.1215], ["N", 0.5, 0.8333, 0.1215], ["N", 0.5, 0.3333, 0.1215], ["N", 0.6667, 0.6667, 0.1215], ["N", 0.8333, 1.0, 0.1215], ["N", 0.6667, 0.1667, 0.1215], ["N", 0.8333, 0.5, 0.1215], ["N", 0.0, 0.8333, 0.1215], ["N", 1.0, 0.3333, 0.1215], ["Ga", 0.1667, 0.6667, 0.1622], ["Ga", 0.3333, 1.0, 0.1622], ["Ga", 0.1667, 0.1667, 0.1622], ["Ga", 0.3333, 0.5, 0.1622], ["Ga", 0.5, 0.8333, 0.1622], ["Ga", 0.5, 0.3333, 0.1622], ["Ga", 0.6667, 0.6667, 0.1622], ["Ga", 0.8333, 1.0, 0.1622], ["Ga", 0.6667, 0.1667, 0.1622], ["Ga", 0.8333, 0.5, 0.1622], ["Ga", 0.0, 0.8333, 0.1622], ["Ga", 1.0, 0.3333, 0.1622], ["N", 0.0, 0.5, 0.1756], ["N", 0.1667, 0.8333, 0.1756], ["N", 0.0, 0.0, 0.1756], ["N", 0.1667, 0.3333, 0.1756], ["N", 0.3333, 0.6667, 0.1756], ["N", 0.3333, 0.1667, 0.1756], ["N", 0.5, 0.5, 0.1756], ["N", 0.6667, 0.8333, 0.1756], ["N", 0.5, 0.0, 0.1756], ["N", 0.6667, 0.3333, 0.1756], ["N", 0.8333, 0.6667, 0.1756], ["N", 0.8333, 0.1667, 0.1756], ["Ga", 0.0, 0.5, 0.2163], ["Ga", 0.1667, 0.8333, 0.2163], ["Ga", 0.0, 0.0, 0.2163], ["Ga", 0.1667, 0.3333, 0.2163], ["Ga", 0.3333, 0.6667, 0.2163], ["Ga", 0.3333, 0.1667, 0.2163], ["Ga", 0.5, 0.5, 0.2163], ["Ga", 0.6667, 0.8333, 0.2163], ["Ga", 0.5, 0.0, 0.2163], ["Ga", 0.6667, 0.3333, 0.2163], ["Ga", 0.8333, 0.6667, 0.2163], ["Ga", 0.8333, 0.1667, 0.2163], ["N", 0.1667, 0.6667, 0.2296], ["N", 0.3333, 1.0, 0.2296], ["N", 0.1667, 0.1667, 0.2296], ["N", 0.3333, 0.5, 0.2296], ["N", 0.5, 0.8333, 0.2296], ["N", 0.5, 0.3333, 0.2296], ["N", 0.6667, 0.6667, 0.2296], ["N", 0.8333, 1.0, 0.2296], ["N", 0.6667, 0.1667, 0.2296], ["N", 0.8333, 0.5, 0.2296], ["N", 0.0, 0.8333, 0.2296], ["N", 1.0, 0.3333, 0.2296], ["H", 0.3333, 1.0, 0.2509], ["H", 0.1667, 0.1667, 0.2509], ["H", 0.3333, 0.5, 0.2509], ["H", 0.5, 0.8333, 0.2509], ["H", 0.6667, 0.6667, 0.2509], ["H", 0.6667, 0.1667, 0.2509], ["H", 0.8333, 0.5, 0.2509], ["H", 0.0, 0.8333, 0.2509], ["H", 1.0, 0.3333, 0.2509], ["B", 0.6558, 0.08, 0.9502], ["B", 0.294, 0.3503, 0.8999], ["O", 0.3777, 0.704, 0.8216], ["O", 0.9798, 0.6191, 0.6666], ["O", 0.896, 0.9362, 0.8034], ["O", 0.6928, 0.3631, 0.6722], ["O", 0.7479, 0.2367, 0.8434], ["O", 0.8013, 0.2876, 0.7077], ["O", 0.7071, 0.3509, 0.9639], ["O", 0.9961, 0.5536, 0.8628], ["B", 0.5564, 0.479, 0.7592], ["Ta", 0.639, 0.4449, 0.9425], ["O", 0.3037, 0.7632, 0.8639], ["O", 0.7794, 0.118, 0.8815], ["O", 0.3826, 0.4953, 0.6812], ["O", 0.8869, 0.3435, 0.6608], ["O", 0.1665, 0.8398, 0.9123], ["O", 0.1453, 0.8228, 0.9646], ["O", 0.7974, 0.6144, 0.6224], ["Ta", 0.1337, 0.7335, 0.8802], ["O", 0.8645, 0.1691, 0.6239], ["B", 0.1215, 0.8318, 0.7809], ["O", 0.8544, 0.1162, 0.7729], ["O", 0.2161, 0.8959, 0.7606], ["O", 0.4439, 0.7534, 0.7127], ["O", 0.4445, 0.3044, 0.6573], ["Ta", 0.0185, 0.28, 0.6537], ["O", 0.3965, 0.0459, 0.6738], ["O", 0.4777, 0.2791, 0.9328], ["Ta", 0.0481, 0.275, 0.7701], ["B", 0.8202, 0.9904, 0.9612], ["O", 0.9029, 0.0576, 0.6632], ["O", 0.1641, 0.3221, 0.6232], ["O", 0.1632, 0.8273, 0.8079], ["O", 0.6852, 0.4972, 0.905], ["O", 0.1103, 0.8516, 0.8549], ["B", 0.4182, 0.2514, 0.7361], ["O", 0.1245, 0.0105, 0.8208], ["O", 0.2765, 0.9059, 0.7141], ["O", 0.9359, 0.6542, 0.9015], ["Ta", 0.037, 0.6892, 0.9393], ["O", 0.0784, 0.1733, 0.7997], ["O", 0.9669, 0.3472, 0.744], ["O", 0.5566, 0.0227, 0.6248], ["O", 0.9913, 0.5233, 0.6197], ["Ta", 0.7377, 0.9922, 0.7995], ["O", 0.955, 0.0274, 0.9636], ["O", 0.023, 0.3029, 0.6989], ["B", 0.318, 0.9215, 0.6871], ["O", 0.1386, 0.2416, 0.7422], ["O", 0.7067, 0.8619, 0.9629], ["O", 0.687, 0.8677, 0.6211], ["B", 0.9271, 0.314, 0.717], ["O", 0.9806, 0.7687, 0.7764], ["O", 0.2632, 0.2328, 0.9147], ["O", 0.279, 0.1627, 0.9617], ["O", 0.0396, 0.5355, 0.9612], ["Ta", 0.5232, 0.1852, 0.6482], ["B", 0.8074, 0.8603, 0.7211], ["B", 0.7494, 0.1853, 0.9019], ["O", 0.6029, 0.8741, 0.6757], ["O", 0.5354, 0.0266, 0.9635], ["B", 0.5715, 0.8029, 0.7007], ["O", 0.669, 0.7835, 0.7139], ["O", 0.0588, 0.0076, 0.6184], ["O", 0.669, 0.1434, 0.6682], ["B", 0.0343, 0.0406, 0.8082], ["O", 0.7156, 0.4733, 0.8487], ["O", 0.3726, 0.464, 0.8261], ["Ta", 0.8321, 0.4949, 0.6441], ["O", 0.6451, 0.1046, 0.8027], ["O", 0.9114, 0.931, 0.7021], ["O", 0.2723, 0.7994, 0.6723], ["O", 0.1312, 0.6003, 0.9147], ["O", 0.6653, 0.108, 0.9226], ["O", 0.4623, 0.5083, 0.6206], ["B", 0.7174, 0.4692, 0.8201], ["B", 0.3355, 0.2205, 0.937], ["O", 0.29, 0.458, 0.9137], ["Ta", 0.7981, 0.743, 0.7801], ["B", 0.7635, 0.2815, 0.6796], ["B", 0.6905, 0.2285, 0.817], ["O", 0.6814, 0.3234, 0.6212], ["O", 0.0145, 0.9069, 0.6622], ["B", 0.355, 0.4702, 0.8541], ["O", 0.3901, 0.6936, 0.7616], ["O", 0.34, 0.6553, 0.9619], ["B", 0.2865, 0.975, 0.7383], ["O", 0.1432, 0.3592, 0.9629], ["O", 0.5315, 0.3517, 0.7499], ["Ta", 0.8182, 0.4826, 0.8806], ["O", 0.6816, 0.5966, 0.7549], ["O", 0.3623, 0.5892, 0.8649], ["O", 0.1735, 0.4507, 0.7876], ["O", 0.7879, 0.1069, 0.9627], ["Ta", 0.6966, 0.9982, 0.646], ["O", 0.4533, 0.4894, 0.7731], ["O", 0.5462, 0.5149, 0.9629], ["O", 0.6467, 0.7969, 0.792], ["Ta", 0.3656, 0.5713, 0.7941], ["B", 0.9442, 0.9652, 0.6751], ["Ta", 0.157, 0.6572, 0.6478], ["B", 0.3738, 0.6622, 0.7342], ["Ta", 0.2054, 0.5159, 0.9407], ["O", 0.1729, 0.2551, 0.6716], ["B", 0.3501, 0.6872, 0.8497], ["O", 0.3247, 0.3608, 0.8719], ["O", 0.8531, 0.6384, 0.9576], ["O", 0.7451, 0.5885, 0.8065], ["Ta", 0.3485, 0.3951, 0.6489], ["O", 0.4009, 0.1387, 0.6178], ["O", 0.8415, 0.8654, 0.7481], ["B", 0.7748, 0.1354, 0.8538], ["O", 0.7947, 0.0479, 0.8368], ["O", 0.2756, 0.5251, 0.7268], ["O", 0.1502, 0.4877, 0.6583], ["O", 0.3568, 0.2953, 0.7166], ["B", 0.1312, 0.8938, 0.8281], ["O", 0.6897, 0.3448, 0.807], ["O", 0.2896, 0.6982, 0.6195], ["O", 0.1184, 0.8276, 0.6258], ["B", 0.0634, 0.9128, 0.6352], ["O", 0.3697, 0.1151, 0.7415], ["O", 0.8007, 0.3263, 0.9003], ["Ta", 0.2324, 0.3589, 0.7084]]}, "definitions": "The barrier for holes is the channel's valence edge less the insulator's, and that for electrons is the insulator's conduction edge less the channel's. By our own rule, the glass's valence edge passes over one filled level for every 20 anions, which in oxides usually puts it 0.2 to 0.7 eV under the highest, and with nitrogen can put it further. Its conduction edge passes over up to as many empty levels that are spread over fewer than ten atoms.", "run_times": ["r²SCAN and HSE06 on the channel's crystal (4 atoms): 11 s on 16 vCPUs (Intel Xeon).", "melt, quench and vibrations of the glass with PET-MAD, 6 runs (116 atoms): 1,143 to 2,749 s each on 4 vCPUs (AMD EPYC, Intel Xeon).", "r²SCAN relaxation of the glass in the DFT code, 6 runs (116 atoms): 215 to 746 s each on 16 vCPUs (AMD EPYC, Intel Xeon).", "levels of the glass in the DFT code, once with HSE06 and twice with dielectric-dependent PBE0, 6 runs (116 atoms): 225 to 488 s each on 16 vCPUs (AMD EPYC, Intel Xeon).", "melt and quench of the insulator on the channel with PET-MAD, 10 runs (293 atoms): 819 to 2,374 s each on 16 vCPUs (AMD EPYC, Intel Xeon).", "r²SCAN relaxation of the stack in the DFT code, 10 runs (383 atoms): 414 to 1,333 s each on 16 vCPUs (AMD EPYC, Intel Xeon)."]}